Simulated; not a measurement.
{"material": "AlN with Zn on 25% of the cation sites and W on 8.33% of the cation sites, stress-free", "series": ["AlN with 3n Zn on cation sites and n W on cation sites, in a cell of 48 formula units, stress-free: the number n changes"], "method": "Plane-wave PAW DFT in our DFT code, with static nuclei, in a neutral periodic cell of 48 formula units, Al32Zn12W4N48. Structures were searched with the learned potential PET-MAD, which also proposed the steps, and relaxed on r²SCAN+rVV10's forces at the k-point (¼, ¼, ¼). Values in r²SCAN, PBEsol and LDA are each relaxed again in that functional, on its own lattice, and HSE06's are single points on the r²SCAN+rVV10 structures. Energies, gaps and charges are taken on four k-points that include Γ, after a search for lower electronic states, which also tries spin in the main method, and in the others if the gap is narrow. A gap is between the last filled and the first empty level there, a defect's included. The smooth cutoff is centred at 570 eV, or 510 eV in HSE06. The cell's size and c/a are free, and it keeps its hexagonal shape. The cations are in one fixed quasi-random arrangement. Coordinations are Hoppe's effective ones, with their weighted bond lengths. The dopants' and vacancies' sites aren't searched again in the reversed state, so it can differ in energy. Uniform reversal is a climbing elastic band on which the columns of atoms along c are held in step. The atoms are otherwise free. A barrier is its top over the starting state. That top wasn't tested for a second unstable direction, so a lower way may lie beside it. The polarisation is half the charge that a reversal moves along c, by Berry phases. Those phases, and the images' and the reversed state's energies, are at (¼, ¼, ¼). The steepest slope is the field along c at which the band's own path would run downhill throughout. Nothing is relaxed in a field, so it only estimates the intrinsic coercive field. Real films switch by nuclei and moving walls, at lower fields. The free path holds no atoms, and its barrier depends on the cell's size. It was searched with PET-MAD, on which its way between the saddles rests. The other methods have only the saddle that is highest in the main one.", "known_errors": ["The checks against measurements give mean differences, for r²SCAN+rVV10 unless another method is named. Our marks were set beforehand. A value's is in brackets, and changes between compositions or stresses have to be within 50% of their size, with 80% going the right way.", "The polarisation, against the remanent one of AlScN, AlBN, AlYN, AlGdN, GaScN and ZnMgO films: 7% off on 15 values (mark 10%); the changes are 37% off; 6 of 6 go the right way. This met our marks.", "The steepest slope of a uniform reversal's energy against its polarisation, in stress-free cells, against alloy films' coercive fields: 4.0 times as large on 9 values (mark 50%). This missed our marks. In clamped AlScN it's 6 times. Films switch by nuclei and moving walls.", "That slope's relative changes, against those of coercive fields: the changes are 39% off; 12 of 14 go the right way. This met our marks.", "Barriers have no measured values. Other dopants weren't checked, nor the effects of vacancies.", "VASP's r²SCAN+rVV10 differs by 1% on 6 barriers (of 228 meV per formula unit on average).", "In undoped crystals, on 24 barriers (of 409 meV per formula unit on average), the differences from the RPA are 3% for r²SCAN+rVV10, 4% for r²SCAN, 8% for PBEsol, 4% for LDA and 2% for HSE06.", "The free path is searched twice, the second time harder, and the lower sound one is kept. ", "Our DFT code warns that the Berry phases' mesh is coarse, but 2×2×4 k-points changed 7 polarisations by 0.2% at most.", "Another quasi-random arrangement of the dopants changed 12 uniform barriers by 4% on average, and 19 meV per formula unit at most."], "doubts": ["Some of these results are doubtful; see the notes after them."], "starting_state": {"r²SCAN+rVV10": {"a_A": 3.172, "c_A": 5.077, "c_over_a": 1.601, "mean_u": 0.379, "least_and_most_buckling_of_a_column_A": [0.46, 0.71], "volume_per_cation_site_A3": 22.12, "by_element": {"Al": {"coordination": 3.8, "bond_A": 1.886, "bader_charge_e": 2.5}, "W": {"coordination": 3.9, "bond_A": 1.871, "bader_charge_e": 2.47}, "Zn": {"coordination": 3.6, "bond_A": 2.006, "bader_charge_e": 1.1}, "N": {"coordination": 3.7, "bond_A": 1.909, "bader_charge_e": -2.15}}}, "gap_eV": {"r²SCAN+rVV10": 0.35, "HSE06": 1.09}}, "uniform_reversal": {"by the layered hexagonal structure": {"motion": "Each buckled layer flattens, and buckles the other way.", "barrier_meV_per_formula_unit": {"r²SCAN+rVV10": 208.1, "r²SCAN": 219.6, "PBEsol": 177.3, "LDA": 173.9, "HSE06": 216.9}, "no_polarisation": {"r²SCAN+rVV10": "The gap falls under 0.15 eV on this route.", "r²SCAN": "The gap falls under 0.15 eV on this route.", "PBEsol": "The gap falls under 0.15 eV on this route.", "LDA": "The gap falls under 0.15 eV on this route."}, "reversed_state's_energy_meV_per_formula_unit": {"r²SCAN+rVV10": 20.1, "r²SCAN": 19.8, "PBEsol": 18.3, "LDA": 18.5}, "r²SCAN+rVV10": {"images": {"energy_meV_per_formula_unit": [0.0, 14.7, 54.7, 109.7, 162.9, 197.7, 208.6, 197.1, 163.7, 119.2, 71.6, 34.0, 20.1], "largest_force_left_eV_per_A": 0.04}}, "top": {"r²SCAN+rVV10": {"a_A": 3.346, "c_A": 4.3, "c_over_a": 1.285, "mean_u": 0.5028, "least_and_most_buckling_of_a_column_A": [-0.02, 0.0], "volume_per_cation_site_A3": 20.84, "by_element": {"Al": {"coordination": 4.3, "bond_A": 1.936, "bader_charge_e": 2.52}, "W": {"coordination": 4.3, "bond_A": 1.94, "bader_charge_e": 2.46}, "Zn": {"coordination": 4.4, "bond_A": 2.06, "bader_charge_e": 1.16}, "N": {"coordination": 4.2, "bond_A": 1.961, "bader_charge_e": -2.18}}, "moment_muB": 1.0}, "gap_eV": {"r²SCAN+rVV10": 0.0, "HSE06": 0.0}}}}, "lowest_free_path_found": {"search": "PET-MAD relaxed 10 paths, towards 1 reversed state. The one that was kept, by its r²SCAN+rVV10 top, began as the route by the layered hexagonal structure, taken by single columns. It has 17 high summits in PET-MAD, of which r²SCAN+rVV10 refined 1.", "barrier_meV_per_formula_unit": {"r²SCAN+rVV10": 87.9, "r²SCAN": 83.2, "PBEsol": 84.5, "LDA": 89.2, "HSE06": 81.2}, "r²SCAN+rVV10": {"barrier_eV_per_cell": 4.22, "barrier_over_the_lowest_uniform_one": 0.42, "columns_at_the_top": {"under a fifth of the way": 10, "on their way": 2, "over four fifths of the way": 12}}, "top": {"r²SCAN+rVV10": {"a_A": 3.182, "c_A": 5.156, "c_over_a": 1.621, "mean_u": 0.5172, "least_and_most_buckling_of_a_column_A": [-0.74, 0.71], "volume_per_cation_site_A3": 22.61, "by_element": {"Al": {"coordination": 3.8, "bond_A": 1.882, "bader_charge_e": 2.5}, "W": {"coordination": 3.8, "bond_A": 1.868, "bader_charge_e": 2.47}, "Zn": {"coordination": 3.5, "bond_A": 1.998, "bader_charge_e": 1.1}, "N": {"coordination": 3.7, "bond_A": 1.904, "bader_charge_e": -2.15}}}, "gap_eV": {"r²SCAN+rVV10": 0.38, "HSE06": 1.16}}}, "changes": {"from": "AlN, stress-free", "the barrier to uniform reversal by the layered hexagonal structure, in meV per formula unit": {"r²SCAN+rVV10": -18.1, "r²SCAN": -15.2, "PBEsol": -17.2, "LDA": -20.2, "HSE06": -6.7, "methods_agree_on_the_sign": "yes"}, "the barrier on the lowest free path found, in meV per formula unit": {"r²SCAN+rVV10": -7.1, "r²SCAN": -8.2, "PBEsol": -8.0, "LDA": -6.8, "HSE06": -10.8, "methods_agree_on_the_sign": "yes"}}, "r²SCAN+rVV10_structure_at_the_top_by_the_layered_hexagonal_structure": {"cell_A": [[10.037, 0.0, 0.0], [0.0, 11.59, 0.0], [0.0, 0.0, 8.599]], "fractional_positions": {"Al": "0.0008 0.0036 0.9674; 0.1597 0.2476 0.9664; 0.9943 0.1626 0.2187; 0.9994 0.0045 0.4713; 0.1616 0.2453 0.4734; 0.9906 0.1641 0.7194; 0.1606 0.4130 0.7179; 0.0005 0.6763 0.2105; 0.1647 0.9198 0.2177; 0.9951 0.5009 0.4812; 0.9968 0.6679 0.7289; 0.1527 0.9136 0.7208; 0.3344 0.1636 0.2130; 0.5017 0.4131 0.2210; 0.5000 0.2485 0.4567; 0.3337 0.5011 0.9655; 0.5017 0.7412 0.9714; 0.4979 0.9185 0.2412; 0.5060 0.7446 0.4632; 0.5084 0.9143 0.6948; 0.8336 0.2531 0.9730; 0.6689 0.1683 0.2319; 0.6706 0.0017 0.4650; 0.8349 0.2552 0.4632; 0.6776 0.1635 0.7046; 0.8341 0.4148 0.7205; 0.6673 0.5021 0.9936; 0.8395 0.9151 0.2396; 0.6714 0.5026 0.4446; 0.8336 0.7418 0.4682; 0.6680 0.6734 0.7212; 0.8353 0.9130 0.6995", "W": "0.1663 0.4155 0.2220; 0.3376 0.1612 0.7267; 0.5067 0.4125 0.7177; 0.6696 0.9985 0.9730", "Zn": "0.9920 0.4988 0.9564; 0.1694 0.7489 0.9691; 0.1631 0.7494 0.4693; 0.3340 0.9910 0.9786; 0.5036 0.2532 0.9860; 0.3292 0.9979 0.4614; 0.3307 0.6802 0.2205; 0.3324 0.5077 0.4742; 0.3326 0.6825 0.7159; 0.8379 0.4177 0.2131; 0.8286 0.7449 0.9728; 0.6701 0.6748 0.2127", "N": "0.9985 0.0021 0.2179; 0.1641 0.2436 0.2212; 0.9970 0.1687 0.4699; 0.1575 0.4065 0.4689; 0.9888 0.0037 0.7241; 0.1600 0.2434 0.7211; 0.9967 0.1696 0.9712; 0.1719 0.4080 0.9741; 0.0154 0.5072 0.2316; 0.1564 0.7620 0.2205; 0.9919 0.6581 0.4701; 0.1563 0.9270 0.4847; 0.0021 0.4958 0.7106; 0.1521 0.7542 0.7206; 0.9972 0.6640 0.9728; 0.1585 0.9257 0.9571; 0.3354 0.0028 0.2196; 0.5005 0.2457 0.2316; 0.3316 0.1809 0.4781; 0.5099 0.4102 0.4729; 0.3443 0.0039 0.7209; 0.5096 0.2417 0.7125; 0.3262 0.1758 0.9651; 0.5016 0.4227 0.9696; 0.3319 0.4841 0.2125; 0.5039 0.7637 0.2149; 0.3429 0.6710 0.4723; 0.5138 0.9167 0.4703; 0.3342 0.4743 0.7301; 0.5110 0.7610 0.7230; 0.3424 0.6580 0.9667; 0.5152 0.9123 0.9675; 0.6682 0.0037 0.2194; 0.8324 0.2424 0.2209; 0.6677 0.1662 0.4706; 0.8305 0.4166 0.4830; 0.6710 0.0019 0.7211; 0.8322 0.2481 0.7184; 0.6731 0.1631 0.9683; 0.8192 0.4113 0.9537; 0.6592 0.4958 0.2211; 0.8408 0.7581 0.2386; 0.6669 0.6605 0.4869; 0.8331 0.9246 0.4690; 0.6617 0.4979 0.7186; 0.8345 0.7542 0.7048; 0.6608 0.6576 0.9505; 0.8320 0.9246 0.9729"}}, "notes_on_the_results": {"doubts": ["The search for electronic states lowered the top of the route by the layered hexagonal structure by 0.06 eV a cell in r²SCAN+rVV10, 0.07 eV a cell in r²SCAN and 0.23 eV a cell in HSE06. The lower energy is used, but the atoms weren't relaxed again in that state.", "In the top of the route by the layered hexagonal structure our DFT code warned of lower_state_not_reached.", "In r²SCAN+rVV10 the top of the route by the layered hexagonal structure has almost no gap, for which these k-points are few."]}, "run_times": ["one route's r²SCAN+rVV10 relaxations and elastic bands in our DFT code, with starts and steps from PET-MAD (96 atoms): 1,703 s on 8 vCPUs (Intel Xeon).", "a search for paths with PET-MAD, and its r²SCAN+rVV10 saddles in our DFT code, 2 runs (96 atoms): 2,980 to 5,633 s each on 16 vCPUs (AMD EPYC).", "r²SCAN+rVV10 single points in our DFT code, with a search for lower electronic states and Bader charges (96 atoms): 1,094 s on 8 vCPUs (AMD EPYC).", "the phases, bands and saddle relaxed again in r²SCAN, in our DFT code, with steps from PET-MAD (96 atoms): 452 s on 8 vCPUs (AMD EPYC).", "r²SCAN single points in our DFT code, with a search for lower electronic states (96 atoms): 2,272 s on 8 vCPUs (Intel Xeon).", "the phases, bands and saddle relaxed again in PBEsol, in our DFT code, with steps from PET-MAD (96 atoms): 418 s on 8 vCPUs (AMD EPYC).", "PBEsol single points in our DFT code, with a search for lower electronic states (96 atoms): 441 s on 8 vCPUs (AMD EPYC).", "the phases, bands and saddle relaxed again in LDA, in our DFT code, with steps from PET-MAD (96 atoms): 503 s on 8 vCPUs (AMD EPYC).", "LDA single points in our DFT code, with a search for lower electronic states (96 atoms): 738 s on 8 vCPUs (Intel Xeon).", "HSE06 single points in our DFT code, with a search for lower electronic states (96 atoms): 197 s on one H100.", "r²SCAN+rVV10 single points in our DFT code, with a search for lower electronic states and Berry phases (96 atoms): 4,384 s on 8 vCPUs (Intel Xeon).", "r²SCAN single points in our DFT code, with a search for lower electronic states and Berry phases (96 atoms): 6,113 s on 8 vCPUs (Intel Xeon).", "PBEsol single points in our DFT code, with a search for lower electronic states and Berry phases (96 atoms): 1,857 s on 8 vCPUs (Intel Xeon).", "LDA single points in our DFT code, with a search for lower electronic states and Berry phases (96 atoms): 1,738 s on 8 vCPUs (Intel Xeon)."]}